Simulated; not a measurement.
{"formula": "ZrRh3", "space_group": "Pm-3m", "property": "relaxed structure and ground state", "method": {"name": "B3LYP", "program": "dft", "in_general": "The crystal is relaxed with density functional theory in a plane-wave PAW code, using B3LYP, a hybrid functional that was fitted to molecules, with a fifth of exact exchange, with spin. DFT starts from a learned potential's guess (PET-MAD or PET-OMat) where that lies near the starting structure, and from the starting structure too where the guess goes far. A few collinear magnetic orders are tried wherever a moment survives, and the relaxation keeps the starting symmetry unless such an order lowers it. All this is at 0 K, for perfectly ordered crystals, without zero-point energy, spin–orbit coupling, a Hubbard U or long-range dispersion forces. Here r²SCAN relaxes each crystal first and searches its magnetic orders. B3LYP then relaxes it again on a coarser k-mesh, and its energy is corrected to the usual mesh by the change that r²SCAN shows between the two. In HSE06, where we tested it, that leaves an error of about 2 meV per atom in an insulator, and up to 20 in a metal. Where both functionals give a crystal no moments and a gap of over 0.15 eV, and r²SCAN shows that the coarser mesh displaces its structure, that is corrected in the same way."}, "notes": ["B3LYP began from r²SCAN's result, and ran on a coarser k-mesh. Its energy is corrected to the usual mesh by the change that r²SCAN shows between the two, which in a metal leaves it uncertain by 5 to 20 meV per atom."], "values": {"volume_Å3_per_atom": 15.64, "density_g_per_cm3": 10.62, "formation_energy_eV_per_atom": -0.908, "band_gap_eV": 0.0, "magnetic_order": "none"}, "structure": {"cell": {"a": 3.97}, "sites": [["Zr", "1a", 0, 0, 0], ["Rh", "3c", 0, 0.5, 0.5]], "relaxed_in": "B3LYP", "starting_structure": "a measured one from the Crystallography Open Database", "before_relaxation": {"space_group": "Pm-3m", "cell": {"a": 3.92}, "sites": [["Zr", "1a", 0, 0, 0], ["Rh", "3c", 0, 0.5, 0.5]]}}, "measured": ["Measured at an unlisted temperature: a = 3.920 Å (Institute of Physics Conference Series 37, 85, 1978; COD 1539035). The relaxed volume is 3.9% larger."], "notes_on_the_results": {"notes": ["Relaxed ZrRh₃: space group Pm-3m, 4 atoms in the primitive cell, 15.64 Å³ per atom, 10.62 g/cm³", "Neighbours: Zr has 12 Rh at 2.81 Å [cuboctahedron]. Rh has 4 Zr at 2.81 Å and 8 Rh at 2.81 Å [cuboctahedron]. The shortest Zr–Zr distance is 3.97 Å.", "Formation energy: −0.908 eV per atom, from hcp Zr (space group P6_3/mmc) and fcc Rh (space group Fm-3m).", "Magnetism: no moments. No lower state with moments came from a search in r²SCAN, or from a start with high spins in B3LYP.", "r²SCAN had relaxed the crystal to 15.17 Å³ per atom.", "Band gap (B3LYP): none, so it is a metal."]}, "run_times": {"this_calculation": ["r²SCAN single point, 13 runs: from 3 s (4 atoms, 500 k-points, spin-polarised, light settings) to 10 s (8 atoms, 432 k-points, spin-polarised, light settings) on 4 vCPUs, summing to 69 s.", "r²SCAN relaxation, 2 runs (4 atoms, 4 steps): 4 s (686 k-points) and 9 s (3,456 k-points) on 4 vCPUs (AMD EPYC).", "B3LYP single point, 3 runs (4 atoms, 500 k-points): from 38 s (spin-polarised) to 78 s on 16 vCPUs, summing to 2.6 min.", "B3LYP relaxation (4 atoms, 500 k-points, 5 steps): 4.3 min on 16 vCPUs (Intel Xeon).", "Together these used 1.9 vCPU-hours."]}}